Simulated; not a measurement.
{"formula": "Rb3Al2(PO4)3", "space_group": "Cmc2_1", "property": "elastic stiffness", "method": {"name": "r²SCAN, from the stresses under strains of about 1% with the atoms relaxed, at 0 K", "program": "dft", "known_error": "In our tests of r²SCAN on semiconductors and insulators without moments, the bulk modulus was typically 6% from the measured one (167 crystals), and the shear modulus 4%, mostly too high (57)."}, "notes": ["The constants are the independent ones, in Voigt's notation, with x along a and y in the plane of a and b.", "The first three moduli are a polycrystal's, as Hill's means of Reuss's and Voigt's bounds, and they give the sound speeds and the Debye temperature. The hydrostatic bulk modulus is a single crystal's, in the limit of zero pressure. The minimum conductivity is Cahill's estimate of what vibrations alone would carry in the same solid fully disordered, at high temperature, and isn't the crystal's.", "An elastically stable crystal can still have unstable vibrations.", "The remaining notes are on the crystal's structure and ground state.", "A real form can lie above another if it is made at high pressure or temperature. DFT can also misrank two forms, as r²SCAN puts rutile above anatase, and hcp Co above bcc.", "The gap in r²SCAN is typically 20 to 30% too narrow, by our tests."], "caution": "The crystal's structure or ground state is in some doubt; see the notes after the results.", "values": {"bulk_modulus_GPa": 35.7, "shear_modulus_GPa": 21.3, "young_modulus_GPa": 53.3, "poisson_ratio": 0.25, "elastically_stable": true, "elastic_constants_GPa": {"C11": 112, "C12": 20.9, "C13": 22.1, "C22": 33.1, "C23": 24.8, "C33": 83.2, "C44": 19.6, "C55": 19.8, "C66": 23.2}, "density_g_per_cm3": 3.02, "hydrostatic_bulk_modulus_GPa": 30.9, "bulk_modulus_bounds_GPa": [30.9, 40.4], "shear_modulus_bounds_GPa": [19.3, 23.2], "universal_anisotropy_index": 1.3, "bulk_over_shear_modulus": 1.68, "young_moduli_along_x_y_z_GPa": [98.2, 23.8, 64.2], "linear_compressibilities_along_x_y_z_per_TPa": [3.5, 25.4, 3.53], "longitudinal_sound_speed_km_per_s": 4.6, "transverse_sound_speed_km_per_s": 2.65, "mean_sound_speed_km_per_s": 2.95, "debye_temperature_K": 346, "minimum_lattice_thermal_conductivity_W_per_m_K": 0.86}, "structure": {"cell": {"a": 17.154, "b": 8.56, "c": 8.904}, "sites": [["Rb", "4a", 0, 0.1457, 0], ["Rb", "8b", 0.1137, 0.4482, 0.307], ["Al", "8b", 0.1675, 0.1565, 0.6539], ["P", "4a", 0, 0.2704, 0.5912], ["P", "8b", 0.2053, 0.1687, 0.9912], ["O", "4a", 0, 0.1938, 0.4387], ["O", "4a", 0, 0.4468, 0.5887], ["O", "8b", 0.0713, 0.2108, 0.6893], ["O", "8b", 0.1541, 0.3068, 0.0186], ["O", "8b", 0.1688, 0.0195, 0.059], ["O", "8b", 0.2111, 0.3115, 0.5561], ["O", "8b", 0.2181, 0.1332, 0.8221]], "relaxed_in": "r²SCAN", "starting_structure": "a measured one from the Crystallography Open Database"}, "ground_state": {"method": "r²SCAN", "program": "dft", "energy_above_hull_meV_per_atom": 6, "magnetic_order": "none"}, "notes_on_the_results": {"notes": ["The remaining notes are on the crystal's structure and ground state.", "The crystal lies 6 meV per atom above another structure of this formula, one built by analogy with a form of Tl₃Al₂P₃O₁₂, in space group Pnma."]}, "run_times": {"this_property": ["r²SCAN relaxation in a fixed cell for the elastic constants, 7 runs (40 atoms, 36 k-points): from 47 s (2 steps) to 2.1 min (10 steps) on 16 vCPUs (Intel Xeon), summing to 10 min."]}}